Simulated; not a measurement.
{"formula": "YPtCu", "space_group": "P-6m2", "property": "Bader charges", "method": {"name": "r²SCAN, with Bader's analysis of the density", "program": "our DFT code", "known_error": "In our tests on over 100 crystals, our DFT code's and VASP's mean charges of an element differed by 0.01 e in the median, and by about 0.3 e at most, in perchlorates, where our DFT code's match a calculation with all the electrons."}, "notes": ["A Bader charge is not an oxidation state: in a salt it's usually smaller, and in an alloy it also counts how the atoms share the space.", "Our own script averages the atoms' charges, and gives any maximum of the density on a bond between two like atoms of a non-metal or metalloid to those atoms.", "Electrons between the atoms, as in an electride, count as an atom's unless the density has a maximum there.", "The values leave out spin–orbit coupling."], "values": {"mean_charges_e": {"Y": 1.82, "Pt": -1.51, "Cu": -0.32}, "mean_basin_volumes_Å3": {"Y": 14.9, "Pt": 26.3, "Cu": 16.5}}, "structure": {"cell": {"a": 4.292, "c": 3.617}, "sites": [["Y", "1a", 0, 0, 0], ["Pt", "1d", "1/3", "2/3", 0.5], ["Cu", "1f", "2/3", "1/3", 0.5]], "relaxed_in": "r²SCAN", "starting_structure": "a calculated one from the Alexandria database"}, "ground_state": {"method": "r²SCAN", "program": "our DFT code", "energy_above_hull_meV_per_atom": 98, "magnetic_order": "none"}, "notes_on_the_results": {"notes": ["The remaining notes are on the crystal's structure and ground state.", "Another structure of this formula, one from Alexandria in space group Cmcm, lies 57 meV per atom below the crystal."]}, "run_times": {"this_property": ["Our DFT code, r²SCAN single point with Bader charges (3 atoms, 4,864 k-points): 22 s on 4 vCPUs (Intel Xeon)."]}}